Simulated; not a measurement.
{"formula": "ScPdAgAu", "space_group": "I-4m2", "property": "orbital make-up of the electronic states", "method": {"name": "r²SCAN, with Löwdin's projections of the states", "program": "our DFT code", "known_error": "In our tests on 61 crystals, our DFT code and VASP agreed within 0.05 eV on a centre and 1 point on a share nine times in ten, but another choice of orbitals often changes a share by 10 to 60% of itself, and typically moves a centre by 0.1 eV, or by 0.3 for an early metal's d and 0.7 for a metal's p."}, "notes": ["Our DFT code projects the states on free atoms' orbitals, made orthogonal by Löwdin's method, and our own script averages over energy, so counts and shares are approximate.", "A shell's centre is the mean energy of the middle 80% of its filled states, over all its element's atoms, and its marks are the means around their 10% and 90% points. Its count includes its share of the bonds, so a formally empty shell has one too.", "Energies are from the Fermi level, and states are counted down to −12 eV, or −17 for Sc 3d. A shell may have gaps between its marks, so its centre is a mean and needn't be a level. Weight in a distant band can pull a mark far out, and the centre too.", "Densities of states are of both spins, and are converged to about 5%, except beside narrow peaks and in dips. Those at the Fermi level are averaged over about 0.1 eV, so beside a steep edge they take in its tail.", "The d shell of Sc is wide enough to take in part of the neighbours' states, so its weight in the filled states and at the Fermi level can be too high.", "These states are calculated without spin–orbit coupling, which would split Au 5d."], "caution": "Some of these results are doubtful; see the notes after them.", "structure": {"cell": {"a": 4.072, "c": 8.201}, "sites": [["Sc", "2a", 0, 0, 0], ["Pd", "2c", 0, 0.5, 0.25], ["Ag", "2b", 0, 0, 0.5], ["Au", "2d", 0, 0.5, 0.75]], "relaxed_in": "r²SCAN", "starting_structure": "a calculated one from the Alexandria database"}, "values": {"filled_shells": {"Sc 3d": {"electrons_per_atom": 1.8, "centre_eV": -2.67, "lower_mark_eV": -6.1, "upper_mark_eV": -0.3}, "Pd 4d": {"electrons_per_atom": 9.4, "centre_eV": -3.11, "lower_mark_eV": -5.3, "upper_mark_eV": -2.1}, "Ag 4d": {"electrons_per_atom": 9.8, "centre_eV": -5.36, "lower_mark_eV": -6.4, "upper_mark_eV": -3.6}, "Au 5d": {"electrons_per_atom": 9.6, "centre_eV": -5.15, "lower_mark_eV": -6.3, "upper_mark_eV": -3.3}}, "states_at_the_fermi_level_per_eV_per_atom": 0.39, "mean_states_per_eV_per_atom_in_ranges_from_the_fermi_level": {"−1.5 to 0 eV": 0.33, "−0.3 to 0 eV": 0.38, "0 to 0.3 eV": 0.45, "0 to 1.5 eV": 0.57}, "shares_at_the_fermi_level_percent": {"Sc 3d": 46, "Pd 4d": 8, "Au 5d": 3, "Ag 4d": 2, "the rest": 41}, "states_at_the_fermi_level_per_eV_per_atom_of_its_element": {"Sc 3d": 0.72, "Pd 4d": 0.12, "Ag 4d": 0.039, "Au 5d": 0.045}}, "ground_state": {"method": "r²SCAN", "program": "our DFT code", "energy_above_hull_meV_per_atom": 62, "magnetic_order": "none"}, "notes_on_the_results": {"notes": ["Within 1.5 eV of the Fermi level the density of states, per eV and atom and averaged over about 0.1 eV, is highest (0.82) at +1.10 eV. Within 1.5 eV of the Fermi level it is lowest (0.29) at −0.85 eV.", "The rest of the states lies in shells that aren't named, such as most elements' outer s, or in no orbital, as between the atoms. At the Fermi level it is so large that the named shells are a poor description. Most metals' empty p shells aren't projected on, so their neighbours' counts and shares take in part of that weight."]}, "run_times": {"this_property": ["Our DFT code, r²SCAN single point with density of states (4 atoms, 10×10×10 k-mesh, 18×18×18 k-mesh for the density of states): 44 s on 4 vCPUs (AMD EPYC)."]}}